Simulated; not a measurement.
{"formula": "BaPd3Ga2", "space_group": "P6/mmm", "property": "plasma frequency and Fermi velocity", "method": {"name": "r²SCAN", "program": "The DFT code and BoltzTraP2 26.3.1", "known_error": "In our tests on 28 metals, its plasma frequencies missed the measured ones by 13% in the median and were mostly too high, most of all in the magnets Fe and FeSn, at 1.7 and 2.6 times the measured."}, "notes": ["BoltzTraP2 interpolated the bands from 360 irreducible k-points. The sums over the Fermi surface are at 300 K, without spin–orbit coupling. The plasma frequency is Drude's, unscreened. All electrons are taken to have one mean free path λ, which isn't calculated. Correlations that make electrons heavier are left out."], "structure": {"cell": {"a": 5.818, "c": 3.944}, "sites": [["Ba", "1a", 0, 0, 0], ["Pd", "3g", 0.5, 0, 0.5], ["Ga", "2c", "1/3", "2/3", 0]], "relaxed_in": "r²SCAN", "starting_structure": "a calculated one from the Alexandria database"}, "values": {"plasma_frequency_eV": 4.7, "rms_fermi_velocity_1e5_m_per_s": 8.74, "resistivity_times_mean_free_path_1e-16_ohm_m2": 21.6, "lowest_plasma_frequency_eV": 2.4, "highest_plasma_frequency_eV": 7.39, "resistivity_times_mean_free_path_along_best_axis_1e-16_ohm_m2": 9.47, "resistivity_times_mean_free_path_along_worst_axis_1e-16_ohm_m2": 59.9}, "ground_state": {"method": "r²SCAN", "program": "dft", "energy_above_hull_meV_per_atom": 0, "magnetic_order": "none"}, "notes_on_the_results": {"notes": ["The plasma frequency is 2.40 eV in the ab plane and 7.39 along c, with a root mean square of 4.70. On their own k-mesh, these sums have 0.21 states per eV and atom at the Fermi level.", "The resistivity times λ is 59.9 × 10⁻¹⁶ Ω m² in the ab plane and 9.47 along c, with a harmonic mean of 21.6."]}, "run_times": {"this_property": ["r²SCAN single point with band energies, 2 runs (6 atoms, 490 k-points): 12 s (bands at 70 k-points) and 14 s (bands at 171 k-points) on 4 vCPUs (AMD EPYC).", "r²SCAN single point with band energies (6 atoms, 490 k-points, bands at 320 k-points): 13 s on 16 vCPUs (AMD EPYC).", "BoltzTraP2, band interpolation and Boltzmann transport, 3 runs (6 atoms, 5 bands): from 9 s (171 irreducible k-points) to 10 s (360 irreducible k-points) on 4 vCPUs, summing to 29 s.", "r²SCAN single point with band energies, 2 runs (6 atoms, 490 k-points): 8 s (bands at 360 k-points) and 12 s (bands at 320 k-points) on 16 vCPUs (AMD EPYC).", "Together these used 12 vCPU-minutes."]}}